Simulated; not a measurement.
{"film": "amorphous In–Zn oxide (In:Zn = 1:2)", "defect": "one added Cl", "method": "Plane-wave PAW DFT in our DFT code, at the one k-point (¼, ¼, ¼) and at the film's own fixed lattice. r²SCAN found the structures, with the middle of a smooth cutoff at 330 eV in the searches and then at 540 eV. HSE06, DD-PBE0 and HISS are single points at those structures, at 510 eV. DD-PBE0 has 1/ε∞ = 0.249 of exact exchange, by the film's calculated ε∞, and HISS is a double range-separated hybrid. An even number of electrons was relaxed without spin, and then tested for a lower magnetic state in r²SCAN, but not in the hybrids. \"HSE06, relaxed\" is no single point, but has each structure converged again in HSE06. At each charge DFT relaxed starting structures about the site. Where a first round of those gave a form of the wanted sort, with an even number of electrons, a learned potential proposed more. The lowest form of that sort was taken, which needn't be the lowest in the cell. Where hops were searched, it then settled, step by step, into any lower minimum that it reaches with its charge kept, either over less than 0.2 eV or, if that minimum is no hop away, by a way no higher than its lowest hop. The film wasn't annealed about it. Only the ion Cl⁻ was searched, between the film's atoms or in the place of an O that it pushes out. The first starts lay within about 3.5 Å of the chosen O, and were followed wherever they relaxed to. A formation energy has the Fermi level at the same method's conduction edge, counts Cl from ½Cl₂ at rest, and has Kumagai and Oba's correction for a charge's images. A site that has no such form, as one that traps nothing, has no value. Two sites that lead to one form count once. Each quantity is over the sites that have it in all the methods shown, if there are at least four, and a method that lacks over a fifth of its sites isn't shown. Any groups are by the metals about the defect's anion, or for a level or a filling about the O that was taken out.", "film's_making": "The film is modelled by 7 cubic, periodic and stoichiometric cells of 156 atoms, with no surface and no hydrogen of their own. A learned potential cooled each from a melt, at 10 K/ps from 1,900 to 700 K, at no pressure. 1 more of this film's cells was dropped for beginning to crystallise. r²SCAN relaxed the cells to zero pressure, though a cube keeps a shear stress of about 1 GPa, and aged them: it put a vacancy (neutral, and +2) or a proton at each O, or a hydride beside each metal atom, relaxed, undid that and relaxed again, and kept any form that was over 0.04 eV lower with no O–O or metal–metal bond. A wider search can still find lower ones. A sputtered or ALD film isn't made so, and its structure may differ.", "known_errors": {"levels": "At 30 sites of ten such defects in three compositions, r²SCAN's search was repeated with up to twice the starts and other random shakes. Of their 55 forms, 51 kept their energy within 0.05 eV. The other four differed by 0.3 to 0.5 eV (20 to 35% of r²SCAN's mean gap), two each way, so a search can miss a lower form. In cells four times as large, relaxed again in r²SCAN at the lower cutoff and with no new search, 55 formation energies moved by 0.13 eV, and 39 levels by 0.12 (root mean squares; both about 9% of that gap). Those of charged added O, of two holes and of two trapped electrons moved by up to 0.5. At the same structures, 16 r²SCAN levels differed in VASP by 0.04 eV, and 47 formation energies by 0.08 (root mean squares; 3 and 6% of that gap)."}, "lab_check": {"levels": "No energy or level of this defect in an amorphous film was compared with a measurement, so those and their trends with composition are unchecked. In crystals, the enthalpies of making ZnCl₂, GaCl₃ and InCl₃ from their metals' oxides and Cl₂, with O₂ given off, were compared with measured ones, at 298 K and with r²SCAN's harmonic modes. HSE06's were 0.06 eV off for each Cl (a root mean square; 25% of these small enthalpies), within our bar of 0.2 eV, r²SCAN's 28%, DD-PBE0's 24% and HISS's 9%. HSE06's changes between metals were off by 12% of the measured changes, within our bar of 50%. None has dispersion, which would lower these open crystals, so errors may cancel there. HSE06's gap of amorphous InGaZnO₄ is 21% under measured ones, and DD-PBE0's and HISS's are 8 to 9% over."}, "density_g/cm³": 6.17, "sites": "7 in 7 cells, each an O that was chosen at random, apart from its cell's others", "of_which_are_in_a_lower_form_of_their_cell,_to_which_the_defect_led,_and_needn't_be_typical": 1, "of_which_had_their_hops_searched,_and_so_could_settle_lower": 7, "mean_gap_eV": {"r²SCAN": 0.96, "HSE06": 2.07, "DD-PBE0": 2.75, "HISS": 2.96, "HSE06, relaxed": 2.13}, "the formation energy at charge −1, in eV": {"sites": 7, "mean": {"r²SCAN": -0.79, "HSE06": -0.66, "DD-PBE0": -0.98, "HISS": -1.31, "HSE06, relaxed": -0.69}, "standard_deviation": {"r²SCAN": 0.27, "HSE06": 0.29, "DD-PBE0": 0.29, "HISS": 0.38, "HSE06, relaxed": 0.29}, "least": {"r²SCAN": -1.1, "HSE06": -1.01, "DD-PBE0": -1.33, "HSE06, relaxed": -1.04}, "most": {"r²SCAN": -0.37, "HSE06": -0.22, "DD-PBE0": -0.54, "HISS": -0.79, "HSE06, relaxed": -0.25}}}